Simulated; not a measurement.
{"formula": "Ca2LaSbO6", "space_group": "P2_1/c", "property": "Bader charges", "method": {"name": "r²SCAN, with Bader's analysis of the density", "program": "our DFT code", "known_error": "In our tests on over 100 crystals, our DFT code's and VASP's mean charges of an element differed by 0.01 e in the median, and by about 0.3 e at most, in perchlorates, where our DFT code's match a calculation with all the electrons."}, "notes": ["A Bader charge is not an oxidation state: in a salt it's usually smaller, and in an alloy it also counts how the atoms share the space.", "Our own script averages the atoms' charges, and gives any maximum of the density on a bond between two like atoms of a non-metal or metalloid to those atoms.", "The values leave out spin–orbit coupling.", "The remaining notes are on the crystal's structure and ground state.", "A real form can lie above another if it is made at high pressure or temperature. DFT can also misrank two forms, as r²SCAN puts rutile above anatase, and hcp Co above bcc.", "The gap in r²SCAN is typically 20 to 30% too narrow, by our tests."], "structure": {"cell": {"a": 5.67, "b": 5.983, "c": 10.044, "beta": 124.72}, "sites": [["Ca", "4e", 0.2499, 0.0489, 0.7371], ["La", "2a", 0, 0, 0], ["Sb", "2d", 0.5, 0, 0.5], ["O", "4e", 0.155, 0.0755, 0.278], ["O", "4e", 0.2555, 0.6709, 0.0462], ["O", "4e", 0.419, 0.2248, 0.0838]], "relaxed_in": "r²SCAN", "starting_structure": "a calculated one from the Materials Project"}, "values": {"mean_charges_e": {"Ca": 1.6, "La": 2.13, "Sb": 3.04, "O": -1.39}, "mean_basin_volumes_Å3": {"Ca": 12.2, "La": 18.4, "Sb": 9.0, "O": 14.7}}, "ground_state": {"method": "r²SCAN", "program": "our DFT code", "energy_above_hull_meV_per_atom": 64, "magnetic_order": "none"}, "notes_on_the_results": {"notes": ["The remaining notes are on the crystal's structure and ground state.", "The crystal lies 64 meV per atom above another structure of this formula, one from the Materials Project in space group Pc."]}, "run_times": {"this_property": ["Our DFT code, r²SCAN single point with Bader charges (20 atoms, 140 k-points): 7 s on 16 vCPUs (AMD EPYC)."]}}